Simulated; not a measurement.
{"formula": "Na3Ca3InP4", "space_group": "P6_3mc", "property": "Pockels effect", "method": {"name": "r²SCAN perturbation theory for χ⁽²⁾, the Raman tensors, the Born charges and the vibrations at Γ, in a clamped cell at 0 K and at low optical frequency", "program": "The DFT code, with our own scripts for combining those by Veithen, Gonze and Ghosez's formula", "known_error": "In our tests on three crystals whose gaps in r²SCAN are under 1.5 eV, CdSe's r was 0.9 times the measured one, GaAs's 1.4 times, and CuCl's had the wrong sign."}, "notes": ["r is in Voigt's notation, with x along a and z along c. Symmetry gives the entries that aren't listed, and all change sign in the inverted crystal.", "Each largest value is over all polarisations of the light and directions of the field. The field's sense, which isn't given, is the one that makes r positive, and its parts' signs follow that.", "A field E changes the refractive index n by −n³rE/2.", "The remaining notes are on the crystal's structure and ground state.", "The gap in r²SCAN is typically 20 to 30% too narrow, by our tests."], "structure": {"cell": {"a": 9.354, "c": 7.103}, "sites": [["Na", "6c", 0.1364, 0.8636, 0], ["Ca", "6c", 0.472, 0.528, 0.3372], ["In", "2b", "1/3", "2/3", 0.7171], ["P", "2b", "1/3", "2/3", 0.0799], ["P", "6c", 0.1862, 0.8138, 0.5988]], "relaxed_in": "r²SCAN", "starting_structure": "a measured one from the Crystallography Open Database"}, "values": {"largest_r_pm_per_V": 3.47, "largest_n3r_pm_per_V": 55.6, "largest_n3r_over_the_permittivity_along_the_field_pm_per_V": 3.48, "of_the_largest_r": {"light_polarised": "at θ = 90° from z, at any φ", "field": "along c", "electrons_part_pm_per_V": 1.57, "ions_part_pm_per_V": 1.9, "clamped_permittivity_along_the_field": 16.1, "vibrations_that_give_most": [{"frequency_cm-1": 149, "part_pm_per_V": 1.17, "kinetic_energy": "66% on Na and 23% on Ca"}, {"frequency_cm-1": 104, "part_pm_per_V": 0.55, "kinetic_energy": "66% on Na and 30% on In"}, {"frequency_cm-1": 187, "part_pm_per_V": 0.51, "kinetic_energy": "37% on P, 33% on Ca and 30% on Na"}]}, "of_the_largest_n3r_over_the_permittivity": {"light_polarised": "at θ = 66° from z, at any φ", "field": "at θ = 41° from z and at the light's φ", "refractive_index": 2.542, "r_pm_per_V": 3.24, "electrons_part_pm_per_V": 1.6, "ions_part_pm_per_V": 1.65, "clamped_permittivity_along_the_field": 15.3, "vibrations_that_give_most": [{"frequency_cm-1": 149, "part_pm_per_V": 0.8, "kinetic_energy": "66% on Na and 23% on Ca"}, {"frequency_cm-1": 104, "part_pm_per_V": 0.3, "kinetic_energy": "66% on Na and 30% on In"}]}, "r_pm_per_V": {"r13": 3.47, "r51": 2.48, "r33": -1.21}, "electrons_parts_pm_per_V": {"r13": 1.57, "r51": 1.42, "r33": -0.64}, "ions_parts_pm_per_V": {"r13": 1.9, "r51": 1.06, "r33": -0.57}, "refractive_indices_for_light_polarised": {"across c": 2.522, "along c": 2.656}}, "ground_state": {"method": "r²SCAN", "program": "dft", "energy_above_hull_meV_per_atom": 5, "magnetic_order": "none"}, "notes_on_the_results": {"notes": ["The electrons' response keeps r²SCAN's own gap, which is about 1.3 eV on its k-mesh, though a mesh can miss the band edges. The cell is clamped, as above its acoustic resonances, so the part that a piezoelectric strain adds is left out.", "The product n³r is largest for about the same light and field as r."]}, "run_times": {"this_property": ["r²SCAN DFPT Raman tensors and χ⁽²⁾ with their ground state (22 atoms, 36 k-points, 175-point k-mesh for the density and further k-points of its own for the field's response): 9.1 min on 16 vCPUs (Intel Xeon).", "r²SCAN DFPT Γ-point phonons, permittivity and Born charges with their ground state (22 atoms, 80 k-points, further k-points of its own for the field's response): 80 s on 16 vCPUs (AMD EPYC).", "Together these used 2.8 vCPU-hours."]}}